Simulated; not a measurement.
{"material": "ZrMo₂ on 4H-SiC(000-1)", "family": "contacts to silicon carbide", "design": {"semiconductor": "4H-SiC", "face": "(000-1)", "contact": "ZrMo2"}, "name": "ZrMo₂ on 4H-SiC(000-1)", "semiconductor": "4H-SiC", "semiconductor_face": "(000-1)", "contact": "ZrMo2", "contact_structure": "relaxed from COD 1522745", "contact_space_group": "Fd-3m", "spin": "none, so any magnetic order is left out", "terminating_element": null, "segregated_element": null, "method": "Periodic cells of alternating semiconductor and contact, each with two interfaces and its own orientation of the contact, which takes the strain. The learned potential PET-MAD chose each cell's endings and arrangement. Our DFT code then relaxed all but the semiconductor's middle in r²SCAN (PAW, 480 eV). A barrier joins r²SCAN's Fermi level to the bulk's HSE06 band edges through the electrostatic potential in that middle, with spin–orbit coupling in the valence edge. It is the named face's, and the interface energy is the mean of that face's and the opposite one's. The interface energy is against the bulk semiconductor and the strained contact, whose strain energy is the learned potential's, at the chemical potentials given, which are in the middle of any range that is left free, and against the pure element for any added atoms. That with no reservoir has each cell at the potentials that favour it least, of those that the two crystals allow. A relaxation has settled once its forces are under 0.12 eV/Å and the next step promises under 0.03 eV, or once they are under 0.35 eV/Å and two steps have gained under 0.03 eV.", "check_against_measurements": {"summary": "This method failed its comparison with measurements on such contacts. Against 8 published barriers of cleanly laid or reacted contacts on bare 6H-SiC, it was 0.39 eV off (root mean square), and 0.18 eV too high on average. Seven more, on oxygen-covered 3C-SiC, were 0.71 eV too low. Over all 15, the difference between two contacts was 0.51 eV off, which is worse than the 0.41 eV of predicting none, and had the right sign in only 12 of 23 pairs that differ by 0.2 eV or more. Most compounds, and interface energies, are unchecked. The calculated gaps are 0.11 to 0.14 eV under the measured ones in Hara's thesis (Kyoto University). So these values are this method's, and aren't known to be a real contact's.", "properties": {}}, "notes": ["with one cell, the barrier is that of the arrangement found, and another search could give a different one", "on this polar face the barrier is rough, as the potential's slope in the semiconductor's middle is followed in a straight line to the face", "every interface is clean and at 0 K; the search lets the outer 3 to 4 Å of each crystal mix, which for a reactive metal can take up most or all of the contact, as that may be only 11 Å thick", "the search is short and can miss the lowest arrangement, and the barriers have no image lowering or band bending", "the k-mesh is shifted to leave out the zone's centre, so states at a band's very edge aren't sampled; a negative barrier means that the Fermi level lies in the band, and its size is rough", "VASP supplied the band edges' small steps from the k-mesh to the true extrema, and the spin–orbit shift", "the search could add or remove outer atoms, so the element that meets the contact needn't be the one that usually ends this face"], "electron_barrier_eV": 1.62, "hole_barrier_eV": 1.52, "hse06_band_gap_eV": 3.14, "interface_energy_J_per_m2": 0.51, "interface_energy_with_no_reservoir_J_per_m2": 0.81, "values_are": "means over the cells", "cells_without_a_result": 0, "barrier_standard_error_eV": 0.27, "barrier_standard_error_is": "from the 0.27 eV by which such a contact's cells usually scatter", "chemical_potentials_against_the_elements_eV": {"Si": -0.36, "C": -0.36, "Zr": -0.2, "Mo": -0.1}, "cells": [{"contact_face": "(111)", "contact_strains_percent": [-0.8, -0.8], "area_angstrom2": 24.6, "formula": "C24Mo12Si26Zr7", "electron_barrier_eV": 1.62, "hole_barrier_eV": 1.52, "interface_energy_J_per_m2": 0.51, "rough_electron_barrier_at_the_opposite_face_eV": 1.02, "k_mesh": [6, 6, 1], "largest_force_eV_per_angstrom": 0.077, "relaxation_settled": true, "thickest_mixed_layer_angstrom": 0.0, "contact_atoms": 19, "contact_atoms_over_3.6_angstrom_from_the_semiconductors": 12, "structure_from_the_learned_potential": {"lattice_angstrom": [[4.614, 2.664, 0.0], [-4.614, 2.664, 0.0], [-1.558, -0.895, 35.364]], "species": ["Mo", "Mo", "Mo", "Zr", "Zr", "Mo", "Si", "Si", "Si", "C", "C", "C", "Si", "Si", "Si", "C", "C", "C", "Si", "Si", "Si", "C", "C", "C", "Si", "Si", "Si", "C", "C", "C", "Si", "Si", "Si", "C", "C", "C", "Si", "Si", "Si", "C", "C", "C", "Si", "Si", "Si", "C", "C", "C", "Si", "Si", "Si", "C", "C", "C", "Si", "Si", "Zr", "Mo", "Mo", "Mo", "Zr", "Mo", "Zr", "Mo", "Mo", "Mo", "Zr", "Mo", "Zr"], "cartesian_positions_angstrom": [[-0.741, 2.252, -14.762], [1.528, 3.561, -14.767], [-0.74, 4.869, -14.764], [-3.069, 3.558, -12.968], [-1.535, 0.892, -12.348], [0.006, 3.557, -12.331], [-1.556, 2.721, -10.376], [-4.556, 2.656, -10.375], [1.502, 2.623, -10.373], [-1.537, 0.891, -9.813], [-0.0, 3.554, -9.766], [-3.075, 3.554, -9.713], [3.075, 3.555, -7.894], [0.001, 3.555, -7.866], [-3.076, 3.556, -7.838], [-1.533, 4.448, -7.259], [1.54, 4.437, -7.259], [-0.009, 1.779, -7.259], [-0.005, 1.778, -5.351], [1.541, 4.439, -5.35], [-1.535, 4.444, -5.35], [1.537, 0.891, -4.73], [-1.538, 0.889, -4.724], [0.001, 3.553, -4.727], [1.538, 0.888, -2.832], [-1.538, 0.888, -2.832], [0.0, 3.552, -2.832], [-1.538, 2.664, -2.209], [0.0, 0.0, -2.209], [1.538, 2.664, -2.209], [-1.538, 2.664, -0.315], [0.0, 0.0, -0.315], [1.538, 2.664, -0.315], [1.538, 0.888, 0.315], [-1.538, 0.888, 0.315], [0.0, 3.552, 0.315], [1.538, 0.888, 2.203], [-1.538, 0.888, 2.203], [0.0, 3.552, 2.203], [0.0, 1.776, 2.826], [1.538, 4.44, 2.826], [-1.538, 4.44, 2.826], [0.0, 1.775, 4.722], [1.537, 4.439, 4.721], [-1.538, 4.439, 4.721], [1.538, 0.886, 5.355], [-1.537, 0.888, 5.355], [-0.002, 3.551, 5.355], [0.027, 3.534, 7.245], [3.049, 3.533, 7.246], [1.537, 0.916, 7.246], [-1.538, 2.661, 7.849], [-4.614, 2.661, 7.851], [1.538, 2.661, 7.878], [-1.534, 2.666, 9.73], [-0.001, 0.001, 9.735], [1.539, 2.664, 10.202], [-3.058, 2.66, 11.773], [-0.77, 1.344, 11.776], [-0.774, 3.982, 11.777], [1.542, 2.664, 13.438], [-4.61, 2.663, 14.012], [-1.534, 2.663, 14.555], [0.77, 1.332, 16.204], [0.772, 3.995, 16.205], [3.079, 2.664, 16.205], [-1.538, 2.668, 17.872], [1.538, 2.666, 18.392], [-4.615, 2.667, 18.986]]}, "structure_relaxed_in_r2scan": {"lattice_angstrom": [[4.614, 2.664, 0.0], [-4.614, 2.664, 0.0], [-1.54, -0.881, 35.348]], "species": ["Mo", "Mo", "Mo", "Zr", "Zr", "Mo", "Si", "Si", "Si", "C", "C", "C", "Si", "Si", "Si", "C", "C", "C", "Si", "Si", "Si", "C", "C", "C", "Si", "Si", "Si", "C", "C", "C", "Si", "Si", "Si", "C", "C", "C", "Si", "Si", "Si", "C", "C", "C", "Si", "Si", "Si", "C", "C", "C", "Si", "Si", "Si", "C", "C", "C", "Si", "Si", "Zr", "Mo", "Mo", "Mo", "Zr", "Mo", "Zr", "Mo", "Mo", "Mo", "Zr", "Mo", "Zr"], "cartesian_positions_angstrom": [[-0.762, 2.23, -14.783], [1.519, 3.546, -14.784], [-0.758, 4.869, -14.781], [-3.076, 3.547, -13.111], [-1.54, 0.887, -12.348], [0.005, 3.552, -12.356], [-1.567, 2.733, -10.396], [-4.539, 2.655, -10.396], [1.494, 2.606, -10.394], [-1.537, 0.888, -9.822], [0.0, 3.552, -9.759], [-3.075, 3.552, -9.685], [3.076, 3.552, -7.906], [0.0, 3.552, -7.865], [-3.076, 3.552, -7.831], [-1.532, 4.448, -7.251], [1.542, 4.431, -7.251], [-0.009, 1.777, -7.251], [-0.006, 1.777, -5.352], [1.541, 4.434, -5.351], [-1.534, 4.445, -5.351], [1.538, 0.888, -4.73], [-1.538, 0.888, -4.72], [0.0, 3.552, -4.724], [1.538, 0.888, -2.832], [-1.538, 0.888, -2.832], [0.0, 3.552, -2.832], [-1.538, 2.664, -2.209], [0.0, 0.0, -2.209], [1.538, 2.664, -2.209], [-1.538, 2.664, -0.315], [0.0, 0.0, -0.315], [1.538, 2.664, -0.315], [1.538, 0.888, 0.315], [-1.538, 0.888, 0.315], [0.0, 3.552, 0.315], [1.538, 0.888, 2.203], [-1.538, 0.888, 2.203], [0.0, 3.552, 2.203], [0.0, 1.776, 2.826], [1.538, 4.44, 2.826], [-1.538, 4.44, 2.826], [-0.0, 1.776, 4.724], [1.539, 4.439, 4.725], [-1.538, 4.439, 4.724], [1.537, 0.886, 5.354], [-1.536, 0.888, 5.354], [-0.001, 3.553, 5.354], [0.024, 3.539, 7.25], [3.052, 3.539, 7.25], [1.538, 0.916, 7.249], [-1.538, 2.665, 7.851], [-4.613, 2.664, 7.85], [1.538, 2.664, 7.884], [-1.539, 2.665, 9.718], [0.005, -0.001, 9.718], [1.536, 2.664, 10.2], [-3.067, 2.662, 11.728], [-0.77, 1.339, 11.723], [-0.775, 3.992, 11.724], [1.54, 2.664, 13.376], [-4.61, 2.664, 13.93], [-1.534, 2.665, 14.473], [0.767, 1.332, 16.149], [0.768, 3.996, 16.15], [3.073, 2.665, 16.145], [-1.544, 2.665, 17.816], [1.529, 2.665, 18.342], [-4.616, 2.667, 18.925]]}}], "notes_on_the_results": {"notes": ["the search could add or remove atoms at the chemical potentials given, as if from a reservoir, and the interface energy includes what that gained; had the two crystals been their only source, with pure elements left over, the same cells would give 0.81 J/m², or less if those elements reacted in turn"]}, "run_times": ["structure search with the learned potential PET-MAD (69 atoms): 446 s on 16 vCPUs (AMD EPYC).", "r²SCAN relaxation in our DFT code (69 atoms): 65 s on 16 vCPUs (AMD EPYC).", "r²SCAN single point in our DFT code (69 atoms): 84 s on 16 vCPUs (AMD EPYC)."]}